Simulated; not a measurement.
{"formula": "HIO3", "space_group": "P2_12_12_1", "property": "orbital make-up of the electronic states", "method": {"name": "r²SCAN+rVV10, with Löwdin's projections of the states", "program": "our DFT code", "known_error": "In our tests on 61 crystals, our DFT code and VASP agreed within 0.05 eV on a centre and 1 point on a share nine times in ten, but another choice of orbitals often changes a share by 10 to 60% of itself, and typically moves a centre by 0.1 eV, or by 0.3 for an early metal's d and 0.7 for a metal's p."}, "notes": ["Our DFT code projects the states on free atoms' orbitals, made orthogonal by Löwdin's method, and our own script averages over energy, so counts and shares are approximate.", "A shell's centre is the mean energy of the middle 80% of its filled states, over all its element's atoms, and its marks are the means around their 10% and 90% points. Its count includes its share of the bonds, so a formally empty shell has one too.", "Energies are from the valence-band top, and states are counted down to −12 eV. A shell may have gaps between its marks, so its centre is a mean and needn't be a level. Weight in a distant band can pull a mark far out, and the centre too.", "The shares of the highest filled and the lowest empty state are means over any states that are degenerate with them. Those within 0.3 eV can differ, since a flatter band nearby can outweigh that state.", "The rest of the states lies in shells that aren't named, such as most elements' outer s, or in no orbital, as between the atoms.", "These states are calculated without spin–orbit coupling, which would split I 5p.", "The remaining notes are on the crystal's structure and ground state.", "The gap in r²SCAN+rVV10 is typically 20 to 30% too narrow, by our tests.", "With spin–orbit coupling a gap in r²SCAN+rVV10 is usually too narrow, so it needn't be nearer the real one than the gap without."], "caution": "Some of these results are doubtful; see the notes after them.", "structure": {"cell": {"a": 5.449, "b": 5.782, "c": 7.587}, "sites": [["H", "4a", 0.2411, 0.1755, 0.3678], ["I", "4a", 0.2102, 0.5916, 0.338], ["O", "4a", 0.0724, 0.9748, 0.2566], ["O", "4a", 0.1, 0.6657, 0.5538], ["O", "4a", 0.16, 0.6968, 0.9203]], "relaxed_in": "r²SCAN+rVV10", "starting_structure": "a measured one, of the deuterated compound, from the Crystallography Open Database"}, "values": {"filled_shells": {"H 1s": {"electrons_per_atom": 0.3, "centre_eV": -6.46, "lower_mark_eV": -10.1, "upper_mark_eV": -3.5}, "I 5p": {"electrons_per_atom": 2.2, "centre_eV": -5.08, "lower_mark_eV": -7.9, "upper_mark_eV": -1.8}, "O 2p": {"electrons_per_atom": 4.9, "centre_eV": -2.44, "lower_mark_eV": -6.4, "upper_mark_eV": -0.5}}, "shares_within_0.3_eV_of_the_valence_band_top_percent": {"O 2p": 82, "I 5p": 8, "the rest": 10}, "shares_within_0.3_eV_of_the_conduction_band_bottom_percent": {"I 5p": 59, "O 2p": 27, "H 1s": 1, "the rest": 13}, "shares_of_the_highest_filled_state_percent": {"O 2p": 76, "I 5p": 12, "the rest": 12}, "shares_of_the_lowest_empty_state_percent": {"I 5p": 59, "O 2p": 28, "the rest": 12}}, "ground_state": {"method": "r²SCAN+rVV10", "program": "our DFT code", "energy_above_hull_meV_per_atom": 0, "magnetic_order": "none"}, "notes_on_the_results": {"notes": ["What a shell has below the lowest energy that is counted, as in the 2s bands of N, O and F, is left out, so its count can be short. That limit may run through a band here, so the marks and centres of H 1s may depend on it.", "The remaining notes are on the crystal's structure and ground state.", "Its volume ends 5% smaller than in the measured structure from which it began. The calculation leaves out thermal and zero-point expansion."]}, "run_times": {"this_property": ["Our DFT code, r²SCAN+rVV10 single point with density of states (20 atoms, 100 k-points, 800-point k-mesh for the density of states): 43 s on 16 vCPUs (AMD EPYC)."]}}